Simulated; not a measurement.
{"material": "amorphous Ti₀.₆Al₀.₄O₁.₈ on monolayer MoS₂", "family": "amorphous insulators on monolayer channels", "design": {"channel": "MoS2", "host": "Ti", "guest": "Al", "share": 0.4, "nitrogen": 0}, "what": "one cell of amorphous Ti₀.₆Al₀.₄O₁.₈", "formula": "Al16Ti24O72", "method": "Quenched from the melt with the learned potential PET-MAD, which also gave the vibrations, and relaxed with its cell in r²SCAN (our DFT code). The gap with vibrations is from one snapshot, so its difference from the gap at rest is noisy. A gap is at Γ. It passes over one filled level for every 20 anions, and up to as many empty ones that are spread over fewer than ten atoms. The optical permittivity is from r²SCAN in VASP.", "check_against_measurements": {"summary": "This method failed its check, against 20 barriers for holes by photoemission on MoS₂ and WS₂ of one or more layers. A change of insulator was 1.31 eV off (root mean square), where 0.5 was allowed and predicting no change gives 1.28. The values were 1.0 eV off, and the worst, one each of TiO₂ and ZnO, 2.5 eV. Three changes of channel on silica were 0.95 eV off, against 0.57. Six conduction edges by internal photoemission were from 0.4 eV too low to 1.4 eV too high. These figures are from before hydrogen was tethered to the anions in the melt. The channel's gap, which the barrier for electrons subtracts, is unchecked, as are the density, the permittivity and the bonds.", "properties": {}}, "caveats": ["By our own rule, a cell is partly crystallised if its cations' strongest Bragg peak is over half a perfect crystal's. Glassy ones have 0.15 to 0.4 of it, and some lie between.", "The hybrid's gaps of these glasses can miss those of real films by about 2 eV either way. Silica's is 9.9 eV against a measured 8.9 (Afanas'ev and Stesmans, 2000)."], "quench_ps": 13.8, "partly_crystallised": false, "density_g_cm3": 3.337, "optical_permittivity_zz": 4.101, "gap_ev": {"r2scan": 3.328, "hse06": 4.432, "dielectric_dependent_pbe0": 5.105, "dielectric_dependent_pbe0_with_vibrations": 4.868}, "cations": {"Al": {"anions_around": 4.562, "median_bond_angstrom": 1.795}, "Ti": {"anions_around": 5.583, "median_bond_angstrom": 1.934}}, "largest_force_left_ev_angstrom": 0.035, "structure_from_learned_potential": {"lattice_angstrom": [[11.179, 0.0, 0.0], [0.0, 11.179, 0.0], [0.0, 0.0, 11.179]], "sites_fractional": [["Al", 0.2628, 0.5384, 0.786], ["O", 0.5111, 0.3856, 0.0648], ["Ti", 0.8115, 0.5962, 0.0769], ["O", 0.5409, 0.2487, 0.8647], ["Ti", 0.7263, 0.3713, 0.4192], ["Al", 0.3804, 0.6777, 0.5708], ["Al", 0.9304, 0.4709, 0.6035], ["O", 0.7186, 0.2008, 0.0461], ["O", 0.594, 0.1561, 0.6664], ["O", 0.8076, 0.2972, 0.3005], ["O", 0.4289, 0.1398, 0.4818], ["Ti", 0.2904, 0.056, 0.3984], ["Ti", 0.4688, 0.2934, 0.5817], ["O", 0.3979, 0.0348, 0.7809], ["O", 0.9219, 0.2894, 0.9778], ["O", 0.9485, 0.781, 0.9015], ["O", 0.5523, 0.9431, 0.6232], ["Ti", 0.5083, 0.2095, 0.3259], ["O", 0.3575, 0.9233, 0.0274], ["Al", 0.6145, 0.4492, 0.1635], ["O", 0.2093, 0.063, 0.1205], ["O", 0.3881, 0.9669, 0.284], ["Al", 0.044, 0.7699, 0.2003], ["Ti", 0.8867, 0.3186, 0.1577], ["O", 0.5927, 0.3884, 0.658], ["O", 0.4379, 0.8052, 0.8234], ["O", 0.1938, 0.4352, 0.3282], ["O", 0.1498, 0.294, 0.5367], ["O", 0.0483, 0.7829, 0.5144], ["O", 0.9632, 0.0455, 0.4622], ["Ti", 0.6668, 0.7027, 0.4268], ["Ti", 0.1418, 0.3121, 0.7168], ["O", 0.0326, 0.1785, 0.6708], ["O", 0.1857, 0.9391, 0.8556], ["O", 0.5454, 0.1287, 0.1794], ["Ti", 0.959, 0.0502, 0.2936], ["Al", 0.5963, 0.0776, 0.526], ["O", 0.7367, 0.7372, 0.0164], ["Ti", 0.0516, 0.6655, 0.9519], ["O", 0.6483, 0.6007, 0.1687], ["O", 0.5951, 0.0437, 0.3728], ["O", 0.2106, 0.0565, 0.5597], ["Ti", 0.554, 0.2365, 0.0276], ["Al", 0.9037, 0.4045, 0.8717], ["O", 0.7628, 0.4316, 0.1026], ["O", 0.0291, 0.9426, 0.6626], ["Al", 0.1054, 0.6528, 0.4542], ["Ti", 0.6877, 0.5137, 0.7223], ["Ti", 0.8399, 0.1369, 0.9507], ["Ti", 0.6513, 0.9736, 0.2406], ["O", 0.2583, 0.6176, 0.4895], ["Al", 0.169, 0.199, 0.2027], ["O", 0.2182, 0.9061, 0.4036], ["O", 0.318, 0.8261, 0.6099], ["Ti", 0.3729, 0.1754, 0.8355], ["Ti", 0.2558, 0.4383, 0.0125], ["Al", 0.4959, 0.8698, 0.9584], ["O", 0.7533, 0.0268, 0.5655], ["Ti", 0.1948, 0.9342, 0.0102], ["O", 0.6125, 0.6106, 0.8179], ["O", 0.3871, 0.6096, 0.7126], ["O", 0.4005, 0.1615, 0.0053], ["O", 0.7059, 0.5433, 0.4125], ["O", 0.1904, 0.4025, 0.8717], ["O", 0.3435, 0.1841, 0.2695], ["O", 0.7612, 0.1438, 0.8081], ["O", 0.1256, 0.7915, 0.0637], ["O", 0.8031, 0.0206, 0.2516], ["O", 0.0177, 0.9133, 0.2474], ["O", 0.9786, 0.436, 0.1972], ["O", 0.8201, 0.9766, 0.0029], ["O", 0.1009, 0.6589, 0.2955], ["O", 0.6136, 0.2471, 0.4658], ["O", 0.2113, 0.4568, 0.6613], ["Ti", 0.1671, 0.889, 0.5555], ["O", 0.7542, 0.3882, 0.8175], ["O", 0.9923, 0.0728, 0.9036], ["Ti", 0.8032, 0.8519, 0.9099], ["Ti", 0.0822, 0.0559, 0.7786], ["O", 0.0398, 0.522, 0.5054], ["O", 0.202, 0.1803, 0.8174], ["O", 0.1413, 0.138, 0.3538], ["O", 0.7876, 0.7945, 0.4982], ["O", 0.8069, 0.8968, 0.7372], ["O", 0.9905, 0.4001, 0.7386], ["O", 0.3611, 0.5398, 0.9202], ["O", 0.1531, 0.5534, 0.0742], ["O", 0.388, 0.3891, 0.4842], ["O", 0.5255, 0.6956, 0.5049], ["O", 0.3657, 0.2799, 0.7023], ["Al", 0.11, 0.5145, 0.224], ["Ti", 0.6744, 0.002, 0.7327], ["O", 0.5738, 0.9121, 0.1005], ["O", 0.824, 0.5724, 0.6657], ["O", 0.2139, 0.3214, 0.1133], ["O", 0.927, 0.6784, 0.1455], ["Al", 0.6596, 0.2673, 0.7604], ["O", 0.9153, 0.5456, 0.947], ["Al", 0.6082, 0.7473, 0.1244], ["Al", 0.4216, 0.9013, 0.7032], ["Ti", 0.3868, 0.0466, 0.1485], ["Al", 0.4649, 0.6504, 0.8635], ["O", 0.8329, 0.3658, 0.5363], ["O", 0.1459, 0.641, 0.8329], ["O", 0.6249, 0.9292, 0.8701], ["O", 0.999, 0.1821, 0.1879], ["Al", 0.0821, 0.1484, 0.5173], ["O", 0.5, 0.7183, 0.0129], ["O", 0.5735, 0.3588, 0.2861], ["Ti", 0.225, 0.4364, 0.4849], ["Ti", 0.8723, 0.9164, 0.5725], ["O", 0.6466, 0.8028, 0.2808]]}, "structure_after_r2scan": {"lattice_angstrom": [[10.655, 0.018, -0.187], [0.018, 11.237, 0.068], [-0.187, 0.068, 11.36]], "sites_fractional": [["Al", 0.2684, 0.5288, 0.7894], ["O", 0.4717, 0.3888, 0.0723], ["Ti", 0.8213, 0.5772, 0.0796], ["O", 0.5501, 0.2605, 0.8739], ["Ti", 0.729, 0.378, 0.4159], ["Al", 0.3765, 0.6749, 0.5785], ["Al", 0.9298, 0.4711, 0.6063], ["O", 0.7369, 0.192, 0.0582], ["O", 0.5956, 0.1627, 0.6695], ["O", 0.8077, 0.2976, 0.2966], ["O", 0.4286, 0.1416, 0.4806], ["Ti", 0.2921, 0.0574, 0.394], ["Ti", 0.4669, 0.3003, 0.5787], ["O", 0.4121, 0.0382, 0.7906], ["O", 0.9349, 0.2846, 0.9733], ["O", 0.9532, 0.7777, 0.8931], ["O", 0.5467, 0.9486, 0.6272], ["Ti", 0.5106, 0.2136, 0.3265], ["O", 0.3531, 0.9394, 0.0216], ["Al", 0.5925, 0.4568, 0.1601], ["O", 0.2044, 0.0665, 0.1207], ["O", 0.4129, 0.9743, 0.2793], ["Al", 0.0562, 0.7742, 0.1897], ["Ti", 0.8627, 0.3092, 0.149], ["O", 0.5836, 0.3928, 0.6668], ["O", 0.4327, 0.8072, 0.8287], ["O", 0.1655, 0.4335, 0.3266], ["O", 0.1362, 0.2952, 0.5339], ["O", 0.0415, 0.7894, 0.4999], ["O", 0.9588, 0.0389, 0.4587], ["Ti", 0.6628, 0.7008, 0.4309], ["Ti", 0.152, 0.3059, 0.7131], ["O", 0.0336, 0.1699, 0.6697], ["O", 0.1973, 0.9325, 0.8402], ["O", 0.5496, 0.1392, 0.1808], ["Ti", 0.9538, 0.0438, 0.2911], ["Al", 0.593, 0.0808, 0.5328], ["O", 0.7469, 0.7336, 0.0274], ["Ti", 0.0559, 0.6615, 0.9526], ["O", 0.657, 0.5972, 0.1712], ["O", 0.6103, 0.0678, 0.3798], ["O", 0.2115, 0.0564, 0.5508], ["Ti", 0.5599, 0.2482, 0.0355], ["Al", 0.9155, 0.4006, 0.8708], ["O", 0.7278, 0.4129, 0.0808], ["O", 0.0335, 0.9372, 0.6596], ["Al", 0.0982, 0.6573, 0.4455], ["Ti", 0.6816, 0.5193, 0.7299], ["Ti", 0.8587, 0.1286, 0.9627], ["Ti", 0.6298, 0.9678, 0.2532], ["O", 0.2552, 0.6179, 0.488], ["Al", 0.1616, 0.1996, 0.2006], ["O", 0.2318, 0.9063, 0.3988], ["O", 0.3144, 0.8233, 0.6145], ["Ti", 0.3793, 0.1796, 0.8351], ["Ti", 0.2762, 0.43, 0.0187], ["Al", 0.4925, 0.8744, 0.9625], ["O", 0.7557, 0.0329, 0.5774], ["Ti", 0.1761, 0.9473, 0.9953], ["O", 0.6244, 0.6189, 0.8327], ["O", 0.393, 0.6076, 0.7176], ["O", 0.4087, 0.1687, 0.0062], ["O", 0.7108, 0.5454, 0.4119], ["O", 0.219, 0.3865, 0.8706], ["O", 0.3383, 0.1856, 0.2684], ["O", 0.7708, 0.1411, 0.8208], ["O", 0.137, 0.7996, 0.0563], ["O", 0.793, 0.0046, 0.2509], ["O", 0.0222, 0.9124, 0.2422], ["O", 0.9415, 0.457, 0.173], ["O", 0.8346, 0.9683, 0.005], ["O", 0.0998, 0.66, 0.2902], ["O", 0.6101, 0.2659, 0.4708], ["O", 0.2145, 0.4535, 0.6593], ["Ti", 0.1669, 0.8908, 0.546], ["O", 0.7601, 0.3893, 0.814], ["O", 0.0264, 0.0524, 0.9267], ["Ti", 0.8016, 0.8448, 0.9159], ["Ti", 0.0854, 0.0477, 0.7789], ["O", 0.0321, 0.5295, 0.5046], ["O", 0.2037, 0.171, 0.821], ["O", 0.1318, 0.1382, 0.35], ["O", 0.7801, 0.7977, 0.5014], ["O", 0.8077, 0.8938, 0.74], ["O", 0.9975, 0.3974, 0.7382], ["O", 0.3668, 0.5457, 0.9244], ["O", 0.1638, 0.5485, 0.0734], ["O", 0.38, 0.3931, 0.481], ["O", 0.5246, 0.6909, 0.5139], ["O", 0.3552, 0.2702, 0.6948], ["Al", 0.0933, 0.5175, 0.2118], ["Ti", 0.6773, 0.0035, 0.7391], ["O", 0.5801, 0.9166, 0.1022], ["O", 0.8176, 0.5711, 0.6612], ["O", 0.2038, 0.3219, 0.1134], ["O", 0.9496, 0.6751, 0.1215], ["Al", 0.6659, 0.2683, 0.7648], ["O", 0.9142, 0.5401, 0.9432], ["Al", 0.6164, 0.7473, 0.1284], ["Al", 0.4163, 0.9043, 0.7111], ["Ti", 0.3841, 0.0529, 0.1422], ["Al", 0.4675, 0.6566, 0.8707], ["O", 0.8395, 0.3613, 0.5338], ["O", 0.1431, 0.6251, 0.8326], ["O", 0.6279, 0.9263, 0.874], ["O", 0.9836, 0.1769, 0.1794], ["Al", 0.074, 0.1481, 0.5146], ["O", 0.4987, 0.7244, 0.0193], ["O", 0.5695, 0.3651, 0.283], ["Ti", 0.2076, 0.4385, 0.4814], ["Ti", 0.872, 0.9151, 0.5767], ["O", 0.6336, 0.7963, 0.2869]]}, "run_times": ["r²SCAN and HSE06 on the channel in our DFT code, 2 runs (3 to 12 atoms): 8 to 30 s each on 16 vCPUs (AMD EPYC, Intel Xeon).", "melt, quench and vibrations of the glass with PET-MAD, 6 runs (112 atoms): 2,667 to 2,996 s each on 4 vCPUs (AMD EPYC).", "r²SCAN relaxation of the glass in our DFT code, 6 runs (112 atoms): 187 to 575 s each on 16 vCPUs (AMD EPYC, Intel Xeon).", "levels of the glass in our DFT code, once with HSE06 and twice with dielectric-dependent PBE0, 6 runs (112 atoms): 313 to 1,207 s each on 16 vCPUs (AMD EPYC, Intel Xeon).", "melt and quench of the film with PET-MAD, 16 runs (138 atoms): 1,746 to 2,521 s each on 4 vCPUs (AMD EPYC).", "relaxation of the sheet on the film with PET-MAD and D3, 16 runs (174 atoms): 382 to 803 s each on 4 vCPUs (AMD EPYC).", "r²SCAN+rVV10 relaxation of the stack in our DFT code, 16 runs (174 atoms): 87 to 188 s each on 16 vCPUs (AMD EPYC, Intel Xeon)."]}